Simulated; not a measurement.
{"subject": "Diffusion of Ge in place of Ni, with one Ni vacancy, along the (101) twin boundary of NiSi (MnP type)", "series": ["Vacancies, alone or with a guest, diffusing along the (101) twin boundary of NiSi (MnP type), in which the moving element changes", "Diffusion of Ge in place of Ni, with one Ni vacancy, along grain boundaries of NiSi (MnP type), in which the boundary changes"], "method": "Plane-wave PAW r²SCAN, at a cutoff of 480 eV, with no spin–orbit coupling, zero-point energy, tunnelling or entropy. The periodic cell has 224 sites and one defect, 10.1 Å from its images. Its size is fixed, as are the atoms at its second boundary, 13.3 Å away. The perfect crystal's cell has 96 sites, and meshes that are about as dense. A learned potential proposed the defect's forms and the hops between them, some of several atoms at once, within about 4.5 Å of the boundary. An optimiser of ours then relaxed on r²SCAN's forces the forms that might be lowest, and the forms and saddles of the lowest routes, aiming at 0.03 eV/Å, on 4 k-points and with a Gaussian smearing of 0.25 eV. Those runs had no spin. It passed by those of the host's hops that the potential, corrected by the case's DFT results, put about 0.3 eV or more under their route's top. Hops in which atoms pass from site to site in a ring round the cell, or that take an antisite about half its width from the rest of the defect, were left out. Each relaxed hop was traced from end to end, in steps that move no atom by more than about 1 Å, so a short one may have no points but its ends and its top. No frequencies were calculated. Each energy is a single point on 21 k-points, with a search for lower electronic states, extrapolated from a smearing of 0.15 eV. There the program solves a few k-points and interpolates to the rest, and the search's trials take a coarser mesh. The other methods are such single points on r²SCAN's deciding structures, on 21 k-points, scaled to their own volume of NiSi: PBEsol (360 eV, lengths × 0.9978) and RPBE (360 eV, lengths × 1.0162). Lengths, charges and moments are r²SCAN's. A route is a chain of hops that carries Ge on without end, at least partly along the named direction, and its migration barrier is its highest point over that defect's lowest form. A guest and its vacancy or extra atom travel together, within about half the cell's width, so routes on which they part are left out. Of the host's atoms only Ni was sent from site to site, so forms and routes with antisites weren't sought, though any that turned up count. They could raise or lower the barrier. Each migration barrier counts from the lowest state in its own cell, so where the boundary binds the mover it can have a higher one than the crystal and still carry more.", "known_errors": "In random cases without a gap, a second search, twice as hard and on another potential, changed the easiest direction's value by 0.03 eV on average (2% of the mean value), and by over 0.1 eV in 4 of 32, and the other direction's by 0.02 eV on average (1% of the mean value), and by over 0.1 eV in 3 of 32. In tests, mostly of metals' grain boundaries, a new search in a cell of about twice the area changed the easiest direction's value by 0.15 eV on average (8% of the mean value), and by over 0.1 eV in 7 of 12, and the other direction's by 0.13 eV on average (6% of the mean value), and by over 0.1 eV in 3 of 11. One ordered boundary or interface at 0 K isn't a real one, which is more disordered and has many routes. ", "lab_check": "Too few measurements could be compared to pass or fail our migration barriers in conducting compounds. The mean error of r²SCAN was 1.56 eV for 3 loosely measured activation energies of guests in films of TiN (205% of their size, with all of ours too high). Such measurements disagree widely, and a film may have open gaps between its grains.", "clean_boundary": {"method": "r²SCAN", "crystal": "MnP type", "disorientation_deg": 85.01, "energy_J_m2": 0.573, "excess_volume_A": 0.15, "roomiest_hole_radius_A": 2.06, "roomiest_hole_radius_in_the_bulk_A": 1.93, "repeat_in_coincidence_cells": 2, "found_by": "A search of 978 trials on interatomic potentials, ranked by the learned PET-MAD, varied the grains' slide, the boundary's number of atoms and its repeat, at the crystal's composition. r²SCAN relaxed the lowest candidates, and this is the lowest of those that ended soundly, or the simplest that ties with it."}, "doubts": ["At the boundary a lone Ni vacancy's lowest route passes through antisites in r²SCAN. Those weren't sought systematically beside the guest, so the guest's barrier may be too high, and its values don't compare with that vacancy's.", "Some of these results are doubtful; see the notes after them."], "in_the_perfect_crystal": [{"defect": "Ge in place of Ni, with one Ni vacancy", "searched": {"PET-MAD": {"starts": 44, "forms": 37, "paths": 149}, "r²SCAN": {"forms": 6, "paths": 3, "further_tops_looked_at": 10}}, "forms": [{"form": "A", "Ge": {"neighbours_A": {"Ni": [2.34, 2.34, 2.43, 2.5], "Si": [2.55, 2.73, 2.91]}, "next_atom_beyond_those_A": 3.01, "Voronoi_volume_A3": 15.2, "from_the_nearest_Ni_site_A": 1.92, "Bader_charge_e": 0.13}, "antisites": ["Ge on Si, 2.3 Å from the empty site", "Si on Ni, 4.2 Å from the empty site"], "element_of_the_empty_site": "Ni", "emptiest_Ni_site_before_it_was_emptied": {"neighbours_A": {"Si": [2.26, 2.31, 2.31, 2.36, 2.39, 2.39], "Ni": [2.64, 2.64, 2.69, 2.69]}, "next_atom_beyond_those_A": 3.34, "Voronoi_volume_A3": 11.5}, "nearest_atom_to_that_site_now_A": 0.05, "Ge_to_that_A": 2.6, "host_atoms_well_off_their_sites": 1, "over_the_lowest_form_eV": {"r²SCAN": 0.0}}, {"form": "B", "Ge": {"neighbours_A": {"Si": [2.44, 2.46, 2.46, 2.53, 2.56, 2.59], "Ni": [2.58, 2.59, 2.65]}, "next_atom_beyond_those_A": 3.35, "Voronoi_volume_A3": 13.7, "from_the_nearest_Ni_site_A": 0.03, "Bader_charge_e": -0.23}, "emptiest_Ni_site_before_it_was_emptied": {"neighbours_A": {"Si": [2.26, 2.31, 2.31, 2.36, 2.39, 2.39], "Ni": [2.64, 2.64, 2.69, 2.69]}, "next_atom_beyond_those_A": 3.34, "Voronoi_volume_A3": 11.5}, "nearest_atom_to_that_site_now_A": 2.14, "Ge_to_that_A": 2.72, "over_the_lowest_form_eV": {"r²SCAN": 0.37}}, {"form": "C", "Ge": {"neighbours_A": {"Ni": [2.28, 2.56, 2.7], "Si": [2.34, 2.49, 2.58, 2.66, 2.67, 2.7]}, "next_atom_beyond_those_A": 3.22, "Voronoi_volume_A3": 14.3, "from_the_nearest_Ni_site_A": 0.25, "Bader_charge_e": -0.16}, "emptiest_Ni_site_before_it_was_emptied": {"neighbours_A": {"Si": [2.26, 2.31, 2.31, 2.36, 2.39, 2.39], "Ni": [2.64, 2.64, 2.69, 2.69]}, "next_atom_beyond_those_A": 3.34, "Voronoi_volume_A3": 11.5}, "nearest_atom_to_that_site_now_A": 2.08, "Ge_to_that_A": 2.56, "host_atoms_well_off_their_sites": 2, "over_the_lowest_form_eV": {"r²SCAN": 1.38}}], "main_hops": [{"hop": 1, "between_forms": ["B", "B"], "atoms_that_move_A": [["Ge", 2.75]], "Ge_at_the_top": {"neighbours_A": {"Si": [2.27, 2.27]}, "next_atom_beyond_those_A": 2.62, "Voronoi_volume_A3": 15.2, "Bader_charge_e": -0.42}, "top_over_its_two_ends_eV": {"r²SCAN": [1.02, 1.02]}, "top_over_the_lowest_form_eV": {"r²SCAN": 1.39}}, {"hop": 2, "between_forms": ["B", "C"], "atoms_that_move_A": [["Ni", 2.36]], "Ni_at_the_top": {"neighbours_A": {"Si": [2.11, 2.22, 2.26, 2.72, 2.78], "Ge": [2.3], "Ni": [2.64, 2.72]}, "next_atom_beyond_those_A": 3.25, "Voronoi_volume_A3": 13.2, "Bader_charge_e": -0.57}, "top_over_its_two_ends_eV": {"r²SCAN": [1.97, 0.96]}, "top_over_the_lowest_form_eV": {"r²SCAN": 2.34}}], "lowest_route_in_any_direction": {"hops_in_a_repeat": 10, "repeat_A": 3.35, "highest_hop": 2, "migration_barrier_eV": {"r²SCAN": 2.34, "PBEsol": 2.32, "RPBE": 2.09}}}], "at_the_boundary": [{"defect": "Ge in place of Ni, with one Ni vacancy", "searched": {"PET-MAD": {"starts": 212, "forms": 314, "paths": 553}, "r²SCAN": {"forms": 43, "paths": 23, "further_tops_looked_at": 23}}, "forms": [{"form": "A", "Ge": {"height_A": 0.19, "neighbours_A": {"Ni": [2.37, 2.54, 2.54], "Si": [2.57, 2.6, 2.61, 2.61]}, "next_atom_beyond_those_A": 3.03, "Voronoi_volume_A3": 16.2, "from_the_nearest_Ni_site_A": 2.02, "Bader_charge_e": 0.01}, "emptiest_Ni_site_before_it_was_emptied": {"height_A": 0.34, "neighbours_A": {"Si": [2.26, 2.31, 2.32, 2.38, 2.42], "Ni": [2.54, 2.58, 2.65, 2.78, 2.82]}, "next_atom_beyond_those_A": 3.23, "Voronoi_volume_A3": 12.2}, "nearest_atom_to_that_site_now_A": 2.02, "Ge_to_that_A": 2.02, "host_atoms_well_off_their_sites": 1, "over_the_lowest_form_eV": {"r²SCAN": 0.0}}, {"form": "B", "Ge": {"height_A": 0.01, "neighbours_A": {"Ni": [2.39, 2.39, 2.41, 2.41], "Si": [2.65]}, "next_atom_beyond_those_A": 2.93, "Voronoi_volume_A3": 15.7, "from_the_nearest_Ni_site_A": 1.92, "Bader_charge_e": 0.18}, "antisites": ["Ge on Si, 2.2 Å from the empty site"], "atoms_between_sites": ["Si", "Si", "Si"], "element_of_the_empty_site": "Ni", "emptiest_Ni_site_before_it_was_emptied": {"height_A": 0.34, "neighbours_A": {"Si": [2.26, 2.31, 2.32, 2.38, 2.42], "Ni": [2.54, 2.58, 2.65, 2.78, 2.82]}, "next_atom_beyond_those_A": 3.23, "Voronoi_volume_A3": 12.2}, "nearest_atom_to_that_site_now_A": 1.31, "Ge_to_that_A": 2.82, "host_atoms_well_off_their_sites": 2, "over_the_lowest_form_eV": {"r²SCAN": 0.27}}, {"form": "C", "Ge": {"height_A": 0.28, "neighbours_A": {"Ni": [2.25, 2.25, 2.37, 2.4]}, "next_atom_beyond_those_A": 2.86, "Voronoi_volume_A3": 15.8, "from_the_nearest_Ni_site_A": 2.05, "Bader_charge_e": 0.27}, "emptiest_Ni_site_before_it_was_emptied": {"height_A": 0.34, "neighbours_A": {"Si": [2.26, 2.31, 2.32, 2.38, 2.42], "Ni": [2.54, 2.58, 2.65, 2.78, 2.82]}, "next_atom_beyond_those_A": 3.23, "Voronoi_volume_A3": 12.2}, "nearest_atom_to_that_site_now_A": 1.78, "Ge_to_that_A": 3.2, "host_atoms_well_off_their_sites": 2, "over_the_lowest_form_eV": {"r²SCAN": 0.31}}, {"form": "D", "Ge": {"height_A": 0.11, "neighbours_A": {"Ni": [2.33, 2.36, 2.4, 2.7], "Si": [2.55, 2.63, 2.78, 2.79, 2.88]}, "next_atom_beyond_those_A": 3.21, "Voronoi_volume_A3": 14.7, "from_the_nearest_Ni_site_A": 1.21, "Bader_charge_e": 0.04}, "emptiest_Ni_site_before_it_was_emptied": {"height_A": 0.34, "neighbours_A": {"Si": [2.26, 2.31, 2.32, 2.38, 2.42], "Ni": [2.54, 2.58, 2.65, 2.78, 2.82]}, "next_atom_beyond_those_A": 3.23, "Voronoi_volume_A3": 12.2}, "nearest_atom_to_that_site_now_A": 1.51, "Ge_to_that_A": 3.97, "host_atoms_well_off_their_sites": 2, "over_the_lowest_form_eV": {"r²SCAN": 0.49}}, {"form": "E", "Ge": {"height_A": 0.12, "neighbours_A": {"Ni": [2.33, 2.36, 2.4, 2.69], "Si": [2.56, 2.63, 2.78, 2.8, 2.87]}, "next_atom_beyond_those_A": 3.21, "Voronoi_volume_A3": 14.7, "from_the_nearest_Ni_site_A": 1.22, "Bader_charge_e": 0.04}, "emptiest_Ni_site_before_it_was_emptied": {"height_A": 0.34, "neighbours_A": {"Si": [2.26, 2.31, 2.32, 2.38, 2.42], "Ni": [2.54, 2.58, 2.65, 2.78, 2.82]}, "next_atom_beyond_those_A": 3.23, "Voronoi_volume_A3": 12.2}, "nearest_atom_to_that_site_now_A": 1.51, "Ge_to_that_A": 3.97, "host_atoms_well_off_their_sites": 2, "over_the_lowest_form_eV": {"r²SCAN": 0.49}}, {"form": "F", "Ge": {"height_A": 0.04, "neighbours_A": {"Ni": [2.36, 2.37]}, "next_atom_beyond_those_A": 2.62, "Voronoi_volume_A3": 17.5, "from_the_nearest_Ni_site_A": 1.82, "Bader_charge_e": 0.12}, "emptiest_Ni_site_before_it_was_emptied": {"height_A": 1.78, "neighbours_A": {"Si": [2.29, 2.31, 2.32, 2.32, 2.37, 2.37]}, "next_atom_beyond_those_A": 2.63, "Voronoi_volume_A3": 11.8}, "nearest_atom_to_that_site_now_A": 1.93, "Ge_to_that_A": 1.93, "host_atoms_well_off_their_sites": 2, "over_the_lowest_form_eV": {"r²SCAN": 0.63}}, {"form": "G", "Ge": {"height_A": 0.08, "neighbours_A": {"Ni": [2.34, 2.49, 2.62, 2.67, 2.98], "Si": [2.52, 2.63, 2.88]}, "next_atom_beyond_those_A": 3.06, "Voronoi_volume_A3": 15.5, "from_the_nearest_Ni_site_A": 1.52, "Bader_charge_e": 0.18}, "emptiest_Ni_site_before_it_was_emptied": {"height_A": 0.34, "neighbours_A": {"Si": [2.26, 2.31, 2.32, 2.38, 2.42], "Ni": [2.54, 2.58, 2.65, 2.78, 2.82]}, "next_atom_beyond_those_A": 3.23, "Voronoi_volume_A3": 12.2}, "nearest_atom_to_that_site_now_A": 1.68, "Ge_to_that_A": 4.33, "host_atoms_well_off_their_sites": 3, "over_the_lowest_form_eV": {"r²SCAN": 0.85}}], "main_hops": [{"hop": 1, "between_forms": ["G", "E"], "atoms_that_move_A": [["Ge", 2.63], ["Ni", 2.17], ["Si", 1.31], ["Si", 1.15], ["Si", 0.91]], "Ge_at_the_top": {"height_A": 0.37, "neighbours_A": {"Si": [2.4, 2.64, 2.7, 2.71, 2.86, 3.0], "Ni": [2.42, 2.53, 2.6, 2.66]}, "next_atom_beyond_those_A": 3.35, "Voronoi_volume_A3": 15.1, "Bader_charge_e": 0.0}, "top_over_its_two_ends_eV": {"r²SCAN": [0.74, 1.09]}, "top_over_the_lowest_form_eV": {"r²SCAN": 1.59}}, {"hop": 2, "between_forms": ["one that isn't listed", "one that isn't listed"], "atoms_that_move_A": [["Ni", 3.75]], "Ni_at_the_top": {"height_A": 0.86, "neighbours_A": {"Si": [2.11, 2.16, 2.54, 2.56], "Ge": [2.33], "Ni": [2.37, 2.5, 2.73]}, "next_atom_beyond_those_A": 3.08, "Voronoi_volume_A3": 12.6, "Bader_charge_e": -0.58}, "top_over_the_lowest_form_eV": {"r²SCAN": 1.74}}, {"hop": 3, "between_forms": ["F", "C"], "atoms_that_move_A": [["Ni", 3.89]], "Ni_at_the_top": {"height_A": 0.17, "neighbours_A": {"Si": [2.11, 2.17, 2.18, 2.6], "Ni": [2.32, 2.59], "Ge": [2.32]}, "next_atom_beyond_those_A": 3.33, "Voronoi_volume_A3": 12.6, "Bader_charge_e": -0.74}, "top_over_its_two_ends_eV": {"r²SCAN": [1.14, 1.46]}, "top_over_the_lowest_form_eV": {"r²SCAN": 1.77}}, {"hop": 4, "between_forms": ["one that isn't listed", "one that isn't listed"], "atoms_that_move_A": [["Ni", 3.9]], "Ni_at_the_top": {"height_A": 0.16, "neighbours_A": {"Si": [2.11, 2.16, 2.19, 2.59], "Ni": [2.32, 2.59], "Ge": [2.32]}, "next_atom_beyond_those_A": 3.31, "Voronoi_volume_A3": 12.6, "Bader_charge_e": -0.76}, "top_over_the_lowest_form_eV": {"r²SCAN": 1.77}}, {"hop": 5, "between_forms": ["one that isn't listed", "one that isn't listed"], "atoms_that_move_A": [["Ni", 3.89]], "Ni_at_the_top": {"height_A": 0.17, "neighbours_A": {"Si": [2.11, 2.17, 2.19, 2.61], "Ni": [2.32, 2.59], "Ge": [2.32]}, "next_atom_beyond_those_A": 3.33, "Voronoi_volume_A3": 12.6, "Bader_charge_e": -0.75}, "top_over_the_lowest_form_eV": {"r²SCAN": 1.77}}, {"hop": 6, "between_forms": ["B", "D"], "atoms_that_move_A": [["Ni", 2.95], ["Ge", 1.19], ["Si", 1.14]], "Ge_at_the_top": {"height_A": 0.38, "neighbours_A": {"Ni": [2.18, 2.26, 2.38, 2.52], "Si": [2.62, 2.67]}, "next_atom_beyond_those_A": 2.85, "Voronoi_volume_A3": 15.2, "Bader_charge_e": 0.15}, "top_over_its_two_ends_eV": {"r²SCAN": [1.56, 1.34]}, "top_over_the_lowest_form_eV": {"r²SCAN": 1.83}}], "lowest_route_along_[010]": {"highest_hop": 5, "migration_barrier_eV": {"r²SCAN": 1.77, "PBEsol": 1.8, "RPBE": 1.61}}, "lowest_route_along_[-101]": {"highest_hop": 6, "migration_barrier_eV": {"r²SCAN": 1.83, "PBEsol": 1.9, "RPBE": 1.71}}}], "result": {"in the perfect crystal": {"migration_barrier_eV": {"r²SCAN": 2.34, "PBEsol": 2.32, "RPBE": 2.09}}, "along [010]": {"migration_barrier_eV": {"r²SCAN": 1.77, "PBEsol": 1.8, "RPBE": 1.61}}, "along [-101]": {"migration_barrier_eV": {"r²SCAN": 1.83, "PBEsol": 1.9, "RPBE": 1.71}}, "segregation_energy_eV_negative_if_bound": {"r²SCAN": -2.41, "PBEsol": -2.22, "RPBE": -2.04}, "easiest_top_over_the_lowest_state_in_the_perfect_crystal_eV": {"r²SCAN": -0.64, "PBEsol": -0.42, "RPBE": -0.43}, "easiest_direction_less_the_perfect_crystal_eV": {"r²SCAN": -0.56, "PBEsol": -0.52, "RPBE": -0.48}, "agreement": "The methods agree on the sign. In r²SCAN, PBEsol and RPBE the migration barrier is lower along the boundary. They span 0.08 eV, or 14% of the largest.", "with_the_segregation_energy_counted": {"about": "That difference plus the segregation energy is the change in the activation energy of the flux that this defect carries, while it's dilute and in equilibrium with the perfect crystal. A strongly bound one soon fills its sites, and then gains less. Another defect may carry more.", "easiest_direction_less_the_perfect_crystal_eV": {"r²SCAN": -2.98, "PBEsol": -2.74, "RPBE": -2.53}, "agreement": "The methods agree on the sign. In r²SCAN, PBEsol and RPBE that flux has a lower activation energy along the boundary. They span 0.45 eV, or 15% of the largest."}, "log10_rates": {"about": "The common logarithm of (kT/h) exp(−E/kT), per second, with that migration barrier as E. The prefactor is assumed, and entropies and correlation are left out, so it may be off by a few powers of ten. It's for a defect that is already there.", "at_100_C": {"easiest direction": {"r²SCAN": -11.0, "PBEsol": -11.4, "RPBE": -8.9, "spread": 2.5}, "perfect crystal": {"r²SCAN": -18.7, "PBEsol": -18.4, "RPBE": -15.3, "spread": 3.4}}, "at_400_C": {"easiest direction": {"r²SCAN": -0.1, "PBEsol": -0.3, "RPBE": 1.1, "spread": 1.4}, "perfect crystal": {"r²SCAN": -4.4, "PBEsol": -4.2, "RPBE": -2.5, "spread": 1.9}}}}, "structures": {"of": "Ge in place of Ni, with one Ni vacancy, at the boundary, relaxed in r²SCAN", "cell_A": [[6.6893, 7.5588, 0.0], [-6.6893, 7.5588, 0.0], [0.0, 0.0, 26.6576]], "boundary_at_z_A": 13.33, "symbols": "Si Si Si Si Si Si Si Si Si Si Si Si Si Si Si Si Ni Ni Ni Ni Ni Ni Ni Ni Ni Ni Ni Ni Ni Ni Ni Ni Ni Ni Ni Ni Ni Ni Ni Ni Si Si Si Si Si Si Si Si Si Si Si Si Si Si Si Si Si Si Si Si Si Si Si Si Si Si Si Si Si Si Si Si Si Si Si Si Si Si Si Si Si Si Si Si Si Si Si Si Si Si Si Si Si Si Si Si Si Si Si Si Si Si Si Si Si Si Si Si Si Si Si Si Si Si Si Si Si Si Si Si Si Si Si Si Si Si Si Si Si Si Si Si Si Si Si Si Ni Ni Ni Ni Ni Ni Ni Ni Ni Ni Ni Ni Ni Ni Ni Ni Ni Ni Ni Ni Ni Ni Ni Ni Ni Ni Ni Ni Ni Ni Ni Ni Ni Ni Ni Ni Ni Ni Ni Ni Ni Ni Ni Ni Ni Ni Ni Ni Ni Ni Ni Ni Ni Ni Ni Ni Ni Ni Ni Ni Ni Ni Ni Ni Ni Ni Ni Ni Ni Ni Ni Ni Ni Ni Ni Ni Ni Ni Ni Ni Ni Ni Ni Ni Ni Ni Ge", "lowest_form_A": [[2.51, 5.13, 0.21], [5.85, 4.46, 0.3], [0.84, 1.82, 1.82], [4.18, 1.82, 1.82], [0.84, 5.6, 24.84], [4.18, 5.6, 24.84], [5.85, 0.68, 26.36], [2.51, 1.35, 26.45], [2.51, 12.69, 0.21], [5.85, 12.02, 0.3], [0.84, 9.38, 1.82], [4.18, 9.38, 1.82], [0.84, 13.16, 24.84], [4.18, 13.16, 24.84], [5.85, 8.24, 26.36], [2.51, 8.91, 26.45], [0.57, 6.38, 0.34], [4.44, 6.38, 0.34], [0.96, 4.14, 1.7], [4.05, 4.14, 1.7], [2.51, 0.21, 1.78], [5.85, 0.26, 1.91], [5.85, 4.04, 24.75], [2.51, 3.99, 24.88], [0.96, 0.36, 24.96], [4.05, 0.36, 24.96], [4.44, 2.61, 26.31], [0.57, 2.6, 26.31], [0.57, 13.94, 0.34], [4.44, 13.94, 0.34], [0.96, 11.7, 1.7], [4.05, 11.7, 1.7], [2.51, 7.77, 1.78], [5.85, 7.82, 1.91], [5.85, 11.6, 24.75], [2.51, 11.55, 24.88], [0.96, 7.92, 24.96], [4.05, 7.92, 24.96], [4.44, 10.16, 26.31], [0.57, 10.16, 26.31], [0.84, 6.3, 2.58], [4.18, 6.3, 2.58], [5.85, 4.38, 3.2], [2.51, 4.41, 3.32], [2.51, 1.31, 3.82], [5.85, 1.31, 3.88], [4.18, 5.97, 5.7], [0.84, 5.97, 5.69], [4.18, 2.87, 6.28], [0.84, 2.88, 6.28], [5.86, 0.95, 7.0], [2.5, 0.96, 7.01], [5.84, 5.42, 7.66], [2.52, 5.43, 7.67], [0.85, 2.52, 9.43], [4.18, 2.54, 9.46], [4.18, 7.0, 10.1], [0.76, 7.02, 10.08], [5.86, 5.13, 10.92], [2.5, 5.13, 10.92], [5.87, 2.0, 11.48], [2.49, 2.0, 11.48], [0.79, 6.87, 12.97], [4.18, 7.33, 12.95], [4.18, 2.22, 13.48], [0.82, 3.08, 13.58], [2.5, 5.68, 15.3], [5.86, 5.68, 15.31], [2.48, 1.22, 15.91], [5.88, 1.22, 15.91], [0.86, 3.18, 16.54], [4.18, 3.1, 16.68], [4.18, 6.23, 17.22], [0.83, 6.24, 17.23], [2.51, 1.59, 19.01], [5.85, 1.58, 19.03], [2.5, 4.69, 19.66], [5.86, 4.69, 19.67], [0.83, 6.62, 20.37], [4.18, 6.62, 20.38], [0.83, 2.16, 20.97], [4.18, 2.15, 20.99], [5.86, 5.08, 22.78], [2.5, 5.08, 22.83], [2.51, 0.62, 23.34], [5.85, 0.58, 23.47], [0.83, 2.52, 24.07], [4.18, 2.52, 24.07], [0.83, 13.86, 2.58], [4.18, 13.87, 2.58], [5.86, 11.93, 3.19], [2.51, 11.97, 3.31], [2.51, 8.87, 3.82], [5.85, 8.87, 3.88], [4.18, 13.51, 5.67], [0.84, 13.52, 5.69], [4.18, 10.43, 6.28], [0.83, 10.43, 6.29], [5.85, 8.5, 7.02], [2.51, 8.51, 7.02], [5.86, 12.96, 7.63], [2.49, 12.97, 7.64], [0.82, 10.08, 9.43], [4.18, 10.06, 9.45], [4.18, 14.52, 9.98], [0.91, 14.57, 10.08], [5.87, 12.64, 10.72], [2.49, 12.63, 10.72], [5.87, 9.61, 11.46], [2.49, 9.61, 11.46], [0.88, 14.43, 12.97], [4.18, 13.83, 13.12], [4.18, 10.35, 13.5], [0.85, 10.64, 13.58], [2.5, 13.29, 15.13], [5.86, 13.29, 15.13], [2.52, 8.82, 15.91], [5.85, 8.82, 15.91], [0.81, 10.74, 16.54], [4.18, 10.7, 16.63], [4.18, 13.8, 17.15], [0.84, 13.8, 17.23], [2.5, 9.16, 19.01], [5.86, 9.15, 19.02], [2.51, 12.25, 19.62], [5.85, 12.24, 19.63], [0.84, 14.18, 20.37], [4.18, 14.18, 20.36], [0.84, 9.72, 20.97], [4.18, 9.71, 20.98], [5.85, 12.63, 22.78], [2.51, 12.63, 22.83], [2.51, 8.18, 23.34], [5.85, 8.14, 23.47], [0.83, 10.08, 24.08], [4.18, 10.08, 24.07], [0.83, 2.87, 4.02], [4.18, 2.87, 4.02], [2.51, 6.62, 4.14], [5.85, 6.58, 4.14], [4.18, 0.67, 5.44], [0.84, 0.67, 5.45], [5.85, 4.39, 5.51], [2.51, 4.39, 5.55], [4.18, 7.01, 7.82], [0.83, 7.0, 7.8], [5.84, 3.16, 7.85], [2.52, 3.16, 7.86], [0.88, 4.81, 9.2], [4.18, 4.81, 9.25], [5.84, 0.96, 9.27], [2.52, 0.96, 9.27], [0.86, 3.6, 11.41], [4.18, 3.57, 11.49], [5.91, 7.34, 11.53], [2.45, 7.34, 11.53], [6.14, 1.18, 13.67], [2.22, 1.18, 13.67], [5.7, 3.42, 15.02], [2.66, 3.42, 15.02], [4.18, 7.31, 15.2], [0.89, 7.25, 15.18], [5.86, 4.65, 17.4], [2.5, 4.65, 17.4], [4.18, 0.92, 17.46], [0.82, 0.96, 17.45], [2.51, 6.89, 18.8], [5.85, 6.89, 18.81], [0.84, 3.18, 18.84], [4.18, 3.18, 18.9], [2.5, 0.57, 21.12], [5.86, 0.57, 21.16], [0.83, 4.42, 21.21], [4.18, 4.41, 21.22], [5.86, 2.79, 22.52], [2.5, 2.82, 22.53], [0.83, 6.64, 22.64], [4.18, 6.64, 22.64], [0.83, 10.43, 4.02], [4.18, 10.44, 4.01], [2.5, 14.17, 4.13], [5.86, 14.14, 4.13], [4.17, 8.23, 5.45], [0.85, 8.23, 5.45], [5.86, 11.94, 5.49], [2.5, 11.94, 5.53], [4.18, 14.56, 7.76], [0.84, 14.56, 7.8], [5.86, 10.71, 7.85], [2.5, 10.71, 7.86], [0.8, 12.37, 9.2], [4.18, 12.33, 9.17], [5.87, 8.52, 9.28], [2.5, 8.53, 9.28], [0.8, 11.16, 11.41], [4.18, 11.18, 11.44], [5.68, 14.81, 11.61], [2.68, 14.81, 11.61], [2.32, 12.5, 12.97], [6.04, 12.5, 12.97], [5.98, 8.73, 13.65], [2.38, 8.73, 13.65], [5.78, 10.98, 15.04], [2.58, 10.98, 15.04], [4.18, 14.9, 15.11], [0.78, 14.81, 15.18], [5.85, 12.24, 17.35], [2.51, 12.24, 17.35], [4.18, 8.51, 17.48], [0.84, 8.51, 17.45], [2.51, 14.45, 18.78], [5.85, 14.45, 18.79], [0.82, 10.74, 18.84], [4.18, 10.74, 18.86], [2.51, 8.13, 21.12], [5.86, 8.13, 21.16], [0.85, 11.98, 21.21], [4.18, 11.97, 21.2], [5.85, 10.34, 22.52], [2.51, 10.38, 22.53], [0.83, 14.2, 22.63], [4.18, 14.2, 22.63], [4.18, 4.79, 13.52]], "top_of_the_easiest_route_A": [[2.51, 5.13, 0.21], [5.85, 4.46, 0.3], [0.84, 1.82, 1.82], [4.18, 1.82, 1.82], [0.84, 5.6, 24.84], [4.18, 5.6, 24.84], [5.85, 0.68, 26.36], [2.51, 1.35, 26.45], [2.51, 12.69, 0.21], [5.85, 12.02, 0.3], [0.84, 9.38, 1.82], [4.18, 9.38, 1.82], [0.84, 13.16, 24.84], [4.18, 13.16, 24.84], [5.85, 8.24, 26.36], [2.51, 8.91, 26.45], [0.57, 6.38, 0.34], [4.44, 6.38, 0.34], [0.96, 4.14, 1.7], [4.05, 4.14, 1.7], [2.51, 0.21, 1.78], [5.85, 0.26, 1.91], [5.85, 4.04, 24.75], [2.51, 3.99, 24.88], [0.96, 0.36, 24.96], [4.05, 0.36, 24.96], [4.44, 2.61, 26.31], [0.57, 2.6, 26.31], [0.57, 13.94, 0.34], [4.44, 13.94, 0.34], [0.96, 11.7, 1.7], [4.05, 11.7, 1.7], [2.51, 7.77, 1.78], [5.85, 7.82, 1.91], [5.85, 11.6, 24.75], [2.51, 11.55, 24.88], [0.96, 7.92, 24.96], [4.05, 7.92, 24.96], [4.44, 10.16, 26.31], [0.57, 10.16, 26.31], [0.83, 6.3, 2.58], [4.18, 6.31, 2.58], [5.85, 4.38, 3.19], [2.51, 4.41, 3.32], [2.5, 1.3, 3.82], [5.84, 1.31, 3.88], [4.18, 5.97, 5.69], [0.84, 5.97, 5.69], [4.17, 2.87, 6.28], [0.84, 2.88, 6.29], [5.85, 0.94, 7.0], [2.49, 0.96, 7.03], [5.81, 5.41, 7.66], [2.52, 5.43, 7.66], [0.84, 2.55, 9.44], [4.18, 2.52, 9.47], [4.18, 6.99, 10.03], [0.8, 7.02, 10.1], [5.85, 5.14, 10.82], [2.58, 5.12, 11.19], [5.9, 1.93, 11.47], [2.48, 2.04, 11.5], [0.64, 6.95, 12.95], [4.07, 4.68, 13.53], [4.12, 2.24, 13.47], [0.91, 3.17, 13.59], [2.57, 5.64, 15.49], [5.82, 5.72, 15.29], [2.49, 1.19, 15.96], [5.91, 1.18, 15.92], [0.91, 3.17, 16.58], [4.19, 3.07, 16.74], [4.24, 6.31, 17.12], [0.83, 6.22, 17.25], [2.52, 1.59, 19.02], [5.89, 1.57, 19.02], [2.52, 4.7, 19.7], [5.87, 4.69, 19.66], [0.84, 6.62, 20.37], [4.18, 6.61, 20.38], [0.84, 2.15, 20.98], [4.19, 2.13, 21.01], [5.86, 5.08, 22.78], [2.51, 5.07, 22.84], [2.51, 0.62, 23.35], [5.86, 0.58, 23.47], [0.83, 2.52, 24.07], [4.19, 2.52, 24.07], [0.83, 13.86, 2.58], [4.18, 13.86, 2.58], [5.86, 11.93, 3.19], [2.5, 11.97, 3.31], [2.5, 8.87, 3.82], [5.86, 8.87, 3.88], [4.17, 13.51, 5.67], [0.82, 13.53, 5.69], [4.17, 10.44, 6.27], [0.81, 10.43, 6.28], [5.85, 8.51, 7.0], [2.5, 8.51, 6.98], [5.88, 12.97, 7.65], [2.48, 12.98, 7.64], [0.8, 10.08, 9.4], [4.18, 10.08, 9.41], [4.13, 14.52, 9.97], [0.82, 14.59, 10.11], [5.86, 12.63, 10.7], [2.47, 12.65, 10.72], [5.85, 9.62, 11.42], [2.52, 9.62, 11.34], [0.82, 14.48, 13.03], [4.11, 13.98, 13.15], [4.19, 10.92, 13.62], [0.76, 10.63, 13.67], [2.47, 13.33, 15.18], [5.89, 13.33, 15.15], [2.56, 8.82, 15.69], [5.84, 8.82, 15.88], [0.77, 10.73, 16.53], [4.18, 10.71, 16.54], [4.19, 13.78, 17.17], [0.84, 13.79, 17.25], [2.52, 9.17, 19.0], [5.84, 9.16, 19.02], [2.51, 12.25, 19.63], [5.85, 12.24, 19.63], [0.84, 14.18, 20.36], [4.19, 14.18, 20.37], [0.84, 9.72, 20.96], [4.18, 9.72, 20.96], [5.85, 12.64, 22.78], [2.51, 12.64, 22.83], [2.51, 8.18, 23.34], [5.85, 8.14, 23.46], [0.84, 10.08, 24.08], [4.18, 10.08, 24.07], [0.84, 2.88, 4.02], [4.18, 2.87, 4.02], [2.5, 6.62, 4.13], [5.85, 6.58, 4.14], [4.16, 0.66, 5.45], [0.84, 0.67, 5.45], [5.84, 4.38, 5.5], [2.51, 4.38, 5.54], [4.18, 7.01, 7.79], [0.84, 7.0, 7.81], [5.83, 3.15, 7.85], [2.51, 3.16, 7.88], [0.92, 4.84, 9.23], [4.13, 4.79, 9.27], [5.84, 0.93, 9.27], [2.49, 0.97, 9.29], [0.84, 3.63, 11.42], [4.28, 3.54, 11.53], [2.66, 6.32, 13.5], [6.24, 5.0, 13.07], [6.04, 1.15, 13.69], [2.21, 1.16, 13.7], [5.59, 3.42, 15.02], [2.72, 3.37, 15.06], [6.19, 8.83, 13.63], [0.94, 7.26, 15.19], [5.86, 4.65, 17.41], [2.55, 4.64, 17.47], [4.22, 0.9, 17.5], [0.81, 0.96, 17.5], [2.53, 6.9, 18.81], [5.83, 6.9, 18.81], [0.84, 3.18, 18.86], [4.21, 3.17, 18.93], [2.5, 0.57, 21.13], [5.87, 0.56, 21.17], [0.83, 4.42, 21.21], [4.2, 4.41, 21.24], [5.86, 2.79, 22.52], [2.51, 2.82, 22.53], [0.84, 6.64, 22.64], [4.19, 6.64, 22.64], [0.82, 10.43, 4.01], [4.18, 10.44, 4.01], [2.5, 14.17, 4.13], [5.85, 14.14, 4.14], [4.18, 8.23, 5.43], [0.83, 8.22, 5.44], [5.86, 11.94, 5.5], [2.49, 11.94, 5.53], [4.17, 14.56, 7.75], [0.81, 14.56, 7.81], [5.85, 10.72, 7.84], [2.49, 10.72, 7.84], [0.78, 12.36, 9.2], [4.17, 12.34, 9.15], [5.86, 8.52, 9.26], [2.5, 8.53, 9.23], [0.82, 11.09, 11.44], [4.16, 11.18, 11.43], [5.63, 14.79, 11.58], [2.6, 14.82, 11.61], [2.3, 12.49, 13.0], [5.9, 12.5, 12.96], [5.78, 7.33, 11.61], [2.53, 7.42, 11.46], [5.91, 11.03, 15.07], [2.48, 11.03, 15.08], [4.17, 14.91, 15.17], [0.75, 14.86, 15.25], [5.85, 12.23, 17.36], [2.52, 12.24, 17.36], [4.15, 8.54, 17.4], [0.9, 8.52, 17.42], [2.52, 14.45, 18.8], [5.86, 14.44, 18.8], [0.84, 10.73, 18.83], [4.18, 10.74, 18.83], [2.52, 8.14, 21.12], [5.85, 8.14, 21.16], [0.86, 11.98, 21.21], [4.18, 11.98, 21.2], [5.85, 10.35, 22.52], [2.51, 10.38, 22.52], [0.83, 14.2, 22.63], [4.19, 14.2, 22.64], [3.97, 8.21, 13.24]]}, "notes_on_the_results": {"doubts": ["For Ge in place of Ni, with one Ni vacancy, at the boundary: its route along [-101] passes a form with an atom on another element's site, and such routes weren't sought systematically.", "For Ge in place of Ni, with one Ni vacancy, in the perfect crystal: its lowest form has an atom on another element's site, and might come apart. Such forms weren't sought systematically, so other cells may have one that was missed. In r²SCAN, at the relaxations' settings, it lies 0.34 eV under the lowest relaxed form with none, from which its barriers would be that much lower. Its routes don't pass that form, so its barriers assume equilibrium between the forms, and leaving it may take more."]}, "run_times": ["search for forms and paths on the learned potential PET-MAD (223 atoms): 17,369 s on 16 vCPUs (AMD EPYC 9755).", "r²SCAN relaxations of forms, paths and saddles in the DFT code, 22 runs (223 atoms): 20 to 237 s each on one H100.", "force constants on the learned potential PET-MAD, from which DFT's optimiser starts, 17 runs (223 atoms): 119 to 659 s each on 8 vCPUs (AMD EPYC 9755).", "search for forms and paths on the learned potential PET-MAD, 14 runs (95 to 223 atoms): 2 to 2,085 s each on 8 vCPUs (AMD EPYC, AMD EPYC 9755, Intel Xeon).", "r²SCAN single point, with a search for lower electronic states, in the DFT code, 13 runs (223 atoms): 54 to 70 s each on one H100.", "PBEsol stresses of the perfect crystal, for its lattice, in the DFT code (8 atoms): 54 s on 16 vCPUs (AMD EPYC).", "PBEsol single point, with a search for lower electronic states, in the DFT code, 5 runs (223 atoms): 27 to 32 s each on one H100.", "RPBE stresses of the perfect crystal, for its lattice, in the DFT code (8 atoms): 49 s on 16 vCPUs (AMD EPYC).", "RPBE single point, with a search for lower electronic states, in the DFT code, 5 runs (223 atoms): 29 to 48 s each on one H100.", "r²SCAN single point, with a search for lower electronic states, in the DFT code (224 atoms): 55 s on one H200.", "PBEsol single point, with a search for lower electronic states, in the DFT code (224 atoms): 27 s on one H200.", "RPBE single point, with a search for lower electronic states, in the DFT code (224 atoms): 39 s on one H200.", "r²SCAN relaxations of forms, paths and saddles in the DFT code, 11 runs (95 atoms): 171 to 497 s each on 8 vCPUs (AMD EPYC 9755).", "r²SCAN single point, with a search for lower electronic states, in the DFT code, 6 runs (95 to 96 atoms): 413 to 701 s each on 8 vCPUs (AMD EPYC, AMD EPYC 9755).", "PBEsol single point, with a search for lower electronic states, in the DFT code, 3 runs (95 to 96 atoms): 172 to 256 s each on 8 vCPUs (AMD EPYC, AMD EPYC 9755).", "RPBE single point, with a search for lower electronic states, in the DFT code, 3 runs (95 to 96 atoms): 156 to 258 s each on 8 vCPUs (AMD EPYC, AMD EPYC 9755)."]}